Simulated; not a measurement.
{"fragment": "CHC", "formula": "C2H", "face": "CoSi₂(111)", "about": "Part of a network of reactions for the thermal atomic layer deposition of CoSi2 on itself. The slab was cut from the crystal at rev-vdW-DF2's lattice (a = 5.349 Å), and is 10.7 Å thick, with its lowest 50% of atoms held and Si outermost. In rev-vdW-DF2 it had the lowest surface energy of 18 endings of 9 low-index faces that aren't polar, each in its smallest cell, at chemical potentials midway between those of the film's equilibria with its two neighbouring solids. In rev-vdW-DF2's tests of this slab with Cl, CO and an adatom, a finer k-mesh than the energies' moved an energy of adsorption by up to 0.02 eV (1.6%), a wider cell (where the site was the same) by 0.01 eV (1.2%), and more held layers by 0.09 eV (7.5%), where the percentages are of those energies' mean size.", "method": "Plane-wave PAW DFT. rev-vdW-DF2 made the structures and vibrations, from starts that learned potentials proposed, and r²SCAN+rVV10, optB88-vdW and RPBE are single points on those structures. optB88-vdW is close kin to rev-vdW-DF2, so their agreement shows little, and RPBE has no dispersion, so it binds large fragments too weakly. A star marks what is adsorbed. Each fragment is alone in its cell on a clean face, where a film that grows is crowded and rough. Energies are electronic, with no zero-point energy unless they say so. The slab is Co36Si72, with its lowest 54 atoms held, in a cell of 1.12 nm² by 27.5 Å, with a dipole correction. Its k-mesh is 2×2 shifted for structures and 3×3 shifted for energies, which are extrapolated from a Gaussian smearing of 0.2 eV. Each energy had a search for lower electronic states. rev-vdW-DF2's also tested for a magnet, and the other methods have spin only where it found one. Free molecules and solids were relaxed in rev-vdW-DF2 too, in cells and meshes of their own, and each method has one cutoff for them and the slab. Atoms count as bonded within 1.22 times the sum of their covalent radii plus 0.1 Å, and hollows of different stacking aren't told apart. Wavenumbers are with the slab held still, so by the reduced mass the stretch of a bond to one of its atoms is too low, by up to about half where that atom is much the lighter.", "search": "The learned potential PET-MAD relaxed 40 starts, which were made by docking it at random sites. It then tried 16 changes to the lowest. Another learned potential relaxed 96 more starts. DFT relaxed 5 of the proposed structures.", "known_errors": ["Against 9 binding energies of H, O and small molecules on Ru, Rh and Ir, derived from measurements, the mean absolute error was 0.33 eV (29% of the mean size) in rev-vdW-DF2, 0.49 (43%) in r²SCAN+rVV10, 0.33 (29%) in optB88-vdW and 0.29 (25%) in RPBE. In rev-vdW-DF2, all of them were too strong. RPBE's error is mostly that of NH₃ and two alkanes, which it binds too weakly or not at all. In rev-vdW-DF2, 7 differences between them of over 0.2 eV (0.61 on average) were 25% off, and 100% had the right sign. So rev-vdW-DF2 missed our pass mark (0.2 eV and 25%, with differences under 50% off and 85% right in sign). Trends between faces are barely tested. No measured case had a halogen, a precursor or a large ligand, or was on Mo or a compound.", "A random 75 early fragments were searched again, about three times as hard and from another seed. In rev-vdW-DF2 that found a state over 0.1 eV lower (3% of a mean formation energy) in 6 of them, by at most 0.8 eV. The larger ones among them had had about 50 to 65 starts on PET-MAD, where later ones have 112."], "formation_energy_eV": {"reaction": "2 CH4(g) → CHC* + 3.5 H2(g)", "rev-vdW-DF2": 3.26, "r²SCAN+rVV10": 3.45, "optB88-vdW": 3.26, "RPBE": 3.84, "range": "0.58 eV, 17% of their mean size (0.19 eV without RPBE)", "signs": "agree"}, "in_rev-vdW-DF2": {"bonded": "C to 1 Co and 1 Si (×2)", "bonds_to_the_slab_Å": {"C1–Si(s)": [1.79], "C1–Co(s)": [1.95], "C2–Si(s)": [1.94], "C2–Co(s)": [2.13]}, "own_bonds_Å": {"C1–C2": 1.34, "C2–H3": 1.1}, "bader_charge_e": -1.48, "bader_charges_e": {"C1": -0.95, "C2": -0.63, "H3": 0.09}, "work_function_eV": {"clean": 5.15, "with_it": 4.92}, "d_band_centre_of_the_bonded_atoms_when_clean_eV": -1.26, "largest_move_of_a_slab_atom_Å": 0.21, "wavenumbers_cm-1": "218 319 393 481 533 726 997 1452 3008", "poses_and_their_eV_above_it_on_the_structures_mesh": [["C to 1 Co and 1 Si (×2)", 0.0], ["C to 2 Co and 2 Si; C to 1 Co and 1 Si", 0.2], ["C to 1 Co and 1 Si; C to 1 Si", 0.4]], "structure_Å": "C1 0.00 0.00 1.14; C2 -0.85 1.01 1.41; H3 -1.56 1.04 2.24; Co(s) -0.97 0.14 -0.54; Si(s) 1.09 -1.02 0.15; Si(s) -0.91 2.45 0.12"}, "run_times": ["a search for a fragment's poses with the learned potential PET-MAD (111 atoms): 253 s on 16 vCPUs (AMD EPYC).", "relaxations with a learned potential, and not DFT (111 atoms): 15 s on one shared H100.", "rev-vdW-DF2 relaxation of a slab, 6 runs (108 to 111 atoms): 32 to 254 s each on 16 vCPUs (AMD EPYC).", "rev-vdW-DF2 single point on a slab, with a search for lower electronic states, 3 runs (108 to 111 atoms): 19 to 506 s each on 16 vCPUs (AMD EPYC).", "r²SCAN+rVV10 single point on a slab, with a search for lower electronic states, 2 runs (108 to 111 atoms): 115 to 179 s each on 16 vCPUs (AMD EPYC).", "optB88-vdW single point on a slab, with a search for lower electronic states, 2 runs (108 to 111 atoms): 45 to 67 s each on 16 vCPUs (AMD EPYC).", "RPBE single point on a slab, with a search for lower electronic states, 2 runs (108 to 111 atoms): 34 to 47 s each on 16 vCPUs (AMD EPYC).", "rev-vdW-DF2 force constants of an adsorbate by finite differences in the DFT code (111 atoms): 384 s on 16 vCPUs (AMD EPYC)."]}